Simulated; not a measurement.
{"formula": "CaBi2", "space_group": "Cmcm", "property": "Seebeck coefficient against doping and temperature", "of": {"carriers": "electrons"}, "method": {"name": "Boltzmann equation at a constant relaxation time, on r²SCAN's bands with spin–orbit coupling and without rVV10", "program": "The DFT code and BoltzTraP2 26.3.1", "known_error": "In our tests on six undoped semimetals at 300 K, it had the wrong sign in four, and missed the measured coefficients by 9 to 177 μV/K. In later tests with the DFT code on ScAs and WSi₂, whose bands overlap by over 1 eV, it had the right signs, and missed their small coefficients by up to 7 μV/K. Our only test on a doped crystal whose bands overlap by over 0.1 eV in r²SCAN was Cu₃SbSe₄, which is really a semiconductor, and there it missed measured coefficients by up to 340 μV/K. Our checks add no k-points between the lines that a note describes, so a value can occasionally be off by several times what they show, above all where many bands cross near an edge, as in a supercell."}, "notes": ["Each mass is that of one parabolic band with as many electrons and the same conductivity or Seebeck coefficient. Those are of the electrons alone, and count the undoped crystal's own among them.", "The values without an axis are for grains of all orientations side by side.", "While one sign of carrier conducts, the coefficient depends on how the relaxation time changes with energy, and not on its length. The second set of values has scattering in proportion to the density of states, which in doped crystals missed measurements by more, nearly always falling short, and sometimes had the wrong sign. Among undoped semimetals it had the measured sign in CoSi, NbP, NbAs, TaAs and ScAs, but on r²SCAN's bands not in Fe₂VAl.", "Doping only moves the Fermi level in the static crystal's bands, which is crude at 10²¹ per cm³. Phonon drag and polarons are left out, and whether the crystal can be so doped or so heated isn't calculated."], "caution": "Some of these results are doubtful; see the notes after them.", "values": {"net_doping_per_cm3": [1e+18, 1e+19, 1e+20, 1e+21], "seebeck_coefficient_microvolt_per_K": {"300 K": [-20, -20, -20, -12], "600 K": [-32, -32, -31, -21], "900 K": [-35, -35, -35, -27]}, "seebeck_coefficient_with_scattering_by_density_of_states_microvolt_per_K": {"300 K": [0, 0, -1, -19], "600 K": [-10, -10, -11, -19], "900 K": [-17, -17, -17, -18]}, "seebeck_coefficient_by_axis_microvolt_per_K": {"a": {"300 K": [-19, -19, -19, -12], "600 K": [-32, -32, -31, -22], "900 K": [-38, -38, -37, -28]}, "b": {"300 K": [13, 13, 15, 27], "600 K": [16, 17, 19, 35], "900 K": [18, 18, 20, 28]}, "c": {"300 K": [-29, -29, -29, -17], "600 K": [-41, -41, -41, -28], "900 K": [-42, -42, -42, -34]}}, "conductivity_over_relaxation_time_1e18_per_ohm_m_s": {"300 K": [220, 220, 220, 260], "600 K": [210, 210, 220, 260], "900 K": [210, 210, 220, 250]}, "conductivity_over_relaxation_time_by_axis_1e18_per_ohm_m_s": {"a": {"300 K": [320, 320, 330, 390], "600 K": [320, 320, 320, 380], "900 K": [310, 310, 320, 370]}, "b": {"300 K": [58, 58, 57, 44], "600 K": [54, 54, 53, 44], "900 K": [51, 51, 51, 45]}, "c": {"300 K": [270, 270, 280, 360], "600 K": [270, 270, 280, 340], "900 K": [270, 270, 280, 330]}}, "undoped_seebeck_coefficient_microvolt_per_K": {"300 K": -20, "600 K": -32, "900 K": -35}, "undoped_seebeck_coefficient_with_scattering_by_density_of_states_microvolt_per_K": {"300 K": 0, "600 K": -10, "900 K": -17}, "undoped_seebeck_coefficient_by_axis_microvolt_per_K": {"a": {"300 K": -19, "600 K": -32, "900 K": -38}, "b": {"300 K": 13, "600 K": 16, "900 K": 18}, "c": {"300 K": -29, "600 K": -41, "900 K": -42}}, "undoped_conductivity_over_relaxation_time_1e18_per_ohm_m_s": {"300 K": 220, "600 K": 210, "900 K": 210}, "undoped_conductivity_over_relaxation_time_by_axis_1e18_per_ohm_m_s": {"a": {"300 K": 320, "600 K": 320, "900 K": 310}, "b": {"300 K": 58, "600 K": 54, "900 K": 51}, "c": {"300 K": 270, "600 K": 270, "900 K": 270}}, "undoped_carriers_of_each_sign_per_cm3": {"300 K": 1.1e+21, "600 K": 1.1e+21, "900 K": 1.2e+21}, "fermi_level_above_the_conduction_band_bottom_eV": {"300 K": [0.56, 0.56, 0.57, 0.64], "600 K": [0.55, 0.55, 0.56, 0.64], "900 K": [0.55, 0.55, 0.56, 0.64]}, "conductivity_mass_in_electron_masses": {"300 K": [0.18, 0.18, 0.18, 0.22], "600 K": [0.19, 0.19, 0.19, 0.23], "900 K": [0.21, 0.21, 0.21, 0.24]}, "seebeck_mass_in_electron_masses": {"300 K": [1.1, 1.1, 1.1, 0.85], "600 K": [0.95, 0.95, 0.94, 0.8], "900 K": [0.85, 0.85, 0.85, 0.75]}, "highest_power_factor_over_relaxation_time_1e10_W_per_m_K2_s": {"300 K": 9.1, "600 K": 21, "900 K": 27}, "doping_at_that_power_factor_per_cm3": {"300 K": 1e+17, "600 K": 1e+17, "900 K": 1e+17}, "seebeck_coefficient_at_that_power_factor_microvolt_per_K": {"300 K": -20, "600 K": -32, "900 K": -35}, "overlap_of_these_bands_eV": 1.08}, "structure": {"cell": {"a": 4.734, "b": 17.195, "c": 4.503}, "sites": [["Ca", "4c", 0, 0.1003, 0.25], ["Bi", "4c", 0, 0.4359, 0.25], ["Bi", "4c", 0, 0.7418, 0.25]], "relaxed_in": "r²SCAN+rVV10", "starting_structure": "a measured one from the Crystallography Open Database"}, "ground_state": {"method": "r²SCAN+rVV10", "program": "dft", "energy_above_hull_meV_per_atom": 0, "magnetic_order": "none"}, "notes_on_the_results": {"notes": ["The undoped crystal's own electrons and holes change the coefficient by 10 μV/K or more up to 10²¹ per cm³ at 300 K, up to 10²¹ at 600 K and up to 10²¹ at 900 K, and the second set's often at heavier doping and lower temperature too. Those values hang on the overlap, and on giving electrons and holes the same relaxation time. r²SCAN can close a real gap.", "The bands have an overlap of 1.08 eV, against an overlap of 1.24 eV without spin–orbit coupling. A narrow gap or an overlap can change much with the method, and these results with it.", "Within 0.3 eV of their bottom, the conduction bands have minima at a point near k = (0.05, 1, 0.4) (4 valleys) and at a point near k = (0.14, 0, 0.27) (4 valleys, 0.26 eV higher). Here k is in the reciprocal axes of the conventional cell. Valleys with a barrier of under 15 meV between them count as one. Where two bands cross, the interpolation can make the crossing look like a valley.", "The sums count the calculated bands' states within 1.2 eV of the band edges, with BoltzTraP2's limit on the Fermi function's argument (fd._FD_XMAX) set to 60. For the second set, our script finds the mean squared velocity at each energy in bins of 0.005 meV, on up to eight randomly shifted k-meshes.", "BoltzTraP2 interpolated the bands from 1,742 k-points that symmetry leaves distinct, and misses further points in and around the overlap by about 10 meV. The crystal's lattice planes lie up to 8.6 Å apart, so each k-point near a band edge was put on a line of 16 across the zone, at right angles to those planes. As a check, the sums were repeated with lines of half as many, and with a Fourier series that is smoother from one line to the next, and on a coarser mesh of the interpolated bands, each time with other random shifts. That changes the given tables of Seebeck coefficients and conductivities by 1% or less, with a coefficient's size taken as at least 86 μV/K and at most 500.", "If the real crystal has a gap, even HSE06 may leave it too narrow or closed, since the structure was relaxed without one, which can move the bonds that set it.", "The undoped values hang on the overlap, and the coefficient above all on the assumption that electrons and holes have the same relaxation time.", "The highest power factor is sought among the dopings of 10¹⁷ to 10²¹ per cm³ that give the coefficient the carriers' own sign, and leave the Fermi level within 0.5 eV of the overlap. At 300, 600 and 900 K it is still rising at one of those limits. At 300, 600 and 900 K its coefficient is under 100 μV/K in size, so the carriers' own conduction of heat would leave a poor thermoelectric.", "The remaining notes are on the crystal's structure and ground state.", "An estimate puts this formula's other structure higher. It rests on a stored DFT result in the DFT code's r²SCAN, shifted by a fit to the scale of the DFT code's r²SCAN+rVV10. Only the shift depends on a structure that a learned potential relaxed."]}, "run_times": {"this_property": ["r²SCAN single point, 2 runs (6 atoms): 6 s (48 k-points) and 27 s (512 k-points) on 4 vCPUs (AMD EPYC).", "r²SCAN single point with band energies (6 atoms, 280 k-points, bands at 220 k-points): 9 s on 16 vCPUs (AMD EPYC).", "r²SCAN+SOC single point with band energies, 4 runs (6 atoms, 270 k-points): from 16 s (bands at 48 k-points) to 57 s (bands at 257 k-points) on 16 vCPUs (AMD EPYC), summing to 2.7 min.", "r²SCAN+SOC single point with band energies, 4 runs (6 atoms, 270 k-points): from 3.3 min (bands at 243 k-points) to 4.1 min (bands at 244 k-points) on 4 vCPUs (Intel Xeon), summing to 15 min.", "BoltzTraP2, band interpolation and Boltzmann transport, 4 runs (6 atoms, 8 bands): from 44 s to 1.7 min (both of those: 1,742 irreducible k-points) on 4 vCPUs (AMD EPYC), summing to 5.4 min.", "BoltzTraP2, band interpolation and search for valleys (6 atoms, 8 bands, 774 irreducible k-points): 25 s on 4 vCPUs (AMD EPYC).", "Together these used 2.2 vCPU-hours."]}}